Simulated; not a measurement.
{"formula": "PbTe", "space_group": "Fm-3m", "property": "point defect", "of": {"defect": "Li on Pb's site"}, "method": {"name": "HSE06 supercell at one k-point, with the atoms relaxed from where r²SCAN+rVV10 left them after a search in PBEsol, and corrected for its size, with r²SCAN+rVV10's changes of energy in a larger supercell of 128 atoms", "program": "VASP 6.6.1, with our DFT code for the band gap and the permittivities, and pydefect 0.10.1 for the correction", "known_error": "Only two deep acceptors' levels were checked, which were 0.06 and 0.13 eV deeper than measured; those tests had no larger supercell and no relaxation in the hybrid."}, "notes": ["Charges from +1 to −1 were calculated, in a supercell of 54 atoms whose images lie 13.8 Å apart. There, at one mean-value k-point, away from Γ, VASP relaxed eight defect structures with PBEsol, and then, with r²SCAN+rVV10, the best at each charge that the defect held. A relaxation stops, often at its first step in the second functional, once it is predicted to gain under 4 meV more in the first or 8 meV in the second, and that gain is counted. One that runs out of steps may have up to 50 meV left. The size correction (after Kumagai and Oba) uses a static permittivity of over 200.", "A shallow level's depth isn't the hybrid's own, since the model takes its mass and permittivity from the study in r²SCAN.", "The remaining notes are on the crystal's structure and ground state.", "The ground state's two gaps alone don't show whether spin–orbit coupling has inverted the bands.", "Without spin–orbit coupling, the gap in r²SCAN+rVV10 of a compound of Pb, Bi or Po can be far wider than the real one, as it is in PbTe and Bi₂Te₃.", "With spin–orbit coupling a gap in r²SCAN+rVV10 is usually too narrow, unless the bands are inverted, so it needn't be nearer the real one than the gap without."], "caution": "Some of these results are doubtful; see the notes after them.", "structure": {"cell": {"a": 6.492}, "sites": [["Pb", "4a", 0, 0, 0], ["Te", "4b", 0.5, 0.5, 0.5]], "relaxed_in": "r²SCAN+rVV10", "starting_structure": "a measured one from the Crystallography Open Database"}, "values": {"host_band_gap_eV": 1.15, "stable_charges": [0, -1], "transition_levels": [{"charges": "0/-1", "above_valence_band_eV": 0.0, "below_conduction_band_eV": 1.15, "kind": "shallow acceptor"}]}, "ground_state": {"method": "r²SCAN+rVV10", "program": "our DFT code", "energy_above_hull_meV_per_atom": 0, "magnetic_order": "none"}, "notes_on_the_results": {"notes": ["VASP then relaxed the perfect cell and three of the defect's structures in HSE06, on the same lattice but without dispersion forces. The perfect cell's atoms hardly moved. The valence-band top is the perfect cell's highest level, moved by r²SCAN's step from its k-point to the true top, and the gap of 1.1 eV is HSE06's by our DFT code. These values leave out spin–orbit coupling, which narrows the ground state's gap by 0.93 eV.", "With r²SCAN+rVV10, VASP also relaxed the states that are stable or nearly so in a larger supercell, of 128 atoms whose images lie 18.4 Å apart, and corrected them likewise. That changed their energies by +0.01 eV at −1. HSE06 wasn't run in that cell, and its energies at those charges are given the same changes.", "As the Fermi level rises through the gap, the defect's charge goes from 0 to −1. (0/−1) is shallow: no deeper state of its hole was found, and a hydrogen-like model with a calculated band mass of 0.15 free-electron masses binds it by under 0.01 eV. No positive state was found to be stable in the gap (though the crossing (+1/−1) lies only 0.15 eV inside the valence band).", "Counting from the valence-band top, the study from r²SCAN+rVV10's energies, in the same gap, has (0/−1) shallow, under 0.01 eV from the valence-band top by a hydrogen-like model.", "At a charge of −1, it has 6 Te at 3.14 to 3.23 Å, where Pb had 6 Te at 3.25 Å.", "At a charge of +1 it can rearrange, but the best such structure that was found misses being stable by 0.31 eV where it comes nearest: it has 6 Te at 2.88 to 3.36 Å, where Pb had 6 Te at 3.25 Å, and lies 0.6 Å off the site, and 2 Te atoms have moved 0.9 Å towards the defect's site.", "In HSE06 some of the charge is in a band at a charge of 0, so that state is left out.", "The defect's own relaxation in HSE06 gained 0.03 eV at +1 and 0.00 eV at −1.", "These further numbers aren't settled. A state at a charge of 0 isn't counted, since some of the charge is in a band. If it is counted, then by HSE06's own states, at +1, 0 and −1, (0/−1) lies 0.17 eV inside the valence band. The energy of so spread a hole depends on the cell. At its one k-point, the perfect crystal's highest filled level lies 0.29 eV below the valence-band top, and the hole gains up to 0.07 eV by exchange with itself.", "Places off the site weren't searched at a charge of −1, and so small an ion may lie lower at one. Only the nearest neighbours are listed, so longer bonds may be left out."]}, "run_times": {"this_property": ["Our DFT code, r²SCAN single point, 2 runs (2 atoms): 3 s (8×8×8 k-mesh) and 6 s (5×5×5 k-mesh) on 4 vCPUs (Intel Xeon).", "Our DFT code, r²SCAN single point with band energies, 3 runs (2 atoms): from 3 s (5×5×5 k-mesh, bands at 47 k-points) to 5 s (5×5×5 k-mesh, bands at 13 k-points) on 4 vCPUs, summing to 12 s.", "Our DFT code, HSE06 single point with band energies (2 atoms, 6×6×6 k-mesh, bands at 1 k-point): 8 s on 16 vCPUs (AMD EPYC).", "Our DFT code, r²SCAN DFPT Γ-point phonons, permittivity and Born charges with their ground state (2 atoms, 7×7×7 k-mesh, 11×11×11 k-mesh for the density and further k-points of its own for the field's response): 38 s on 4 vCPUs (AMD EPYC).", "Our DFT code, r²SCAN DFPT Γ-point phonons with their ground state (2 atoms, 11×11×11 k-mesh): 12 s on 4 vCPUs (AMD EPYC).", "pydefect, finite-size charge corrections, 10 runs: 1 to 2 s each on 4 vCPUs, summing to 19 s.", "Its runs, timed or not, include those on the perfect crystal, and the semilocal search for the defect's structures."]}}